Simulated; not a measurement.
{"formula": "CdFe2O4", "space_group": "Fd-3m", "property": "the band gap in LAK, TASK, mTASK or HLE17, semilocal stand-ins for a hybrid", "method": {"name": "a meta-GGA made for gaps, starting from the crystal as relaxed in r²SCAN+U (U = 2.5 eV on Fe)", "program": "VASP 6.6.1", "settings": {"functional": "mTASK"}, "run_in": "mTASK", "in_general": "Each meta-GGA is self-consistent on the ground state's structure and magnetic order, without spin–orbit coupling. In our tests against measured gaps, mean errors for s–p semiconductors and wide-gap insulators were: TASK +0.1 and −0.5 eV, mTASK +0.4 and +0.5, LAK −0.2 and −2.4, HLE17 −0.3 and −1.7, and r²SCAN −0.6 and −2.5. All were low for oxides with empty d shells, and TASK averaged −0.7 in oxides and fluorides. VASP gives the levels, and our own scripts find the band edges. Any check in GPAW calls Libxc through a wrapper of our own for LAK and HLE17, and makes some of its PAW files afresh."}, "values": {"band_gap_in_mTASK_in_eV": 2.76, "excess_of_the_least_direct_gap_over_the_band_gap_in_mTASK_in_eV": 0.05}, "structure": {"origin_choice": 2, "cell": {"a": 8.733}, "sites": [["Cd", "8a", 0.125, 0.125, 0.125], ["Fe", "16d", 0.5, 0.5, 0.5], ["O", "32e", 0.2673, 0.2673, 0.2673]], "relaxed_in": "r²SCAN+U (U = 2.5 eV on Fe)", "starting_structure": "a calculated one from the Materials Project"}, "notes_on_the_results": {"notes": ["Band gap in mTASK, by VASP, on the structure and in the magnetic order that r²SCAN+U gave: 2.76 eV, indirect. The least direct gap is 2.82 eV. That is in the zone of the magnetic cell, which is twice as large as the crystal's primitive cell and folds its bands.", "Band gap in r²SCAN+U itself, by our DFT code in the ground state: 2.40 eV, indirect.", "Moments within atomic spheres in mTASK: Fe 4.12 μB (r²SCAN+U has 4.02)."]}, "run_times": {"this_calculation": ["VASP, mTASK ground state and band-edge search, including its r²SCAN start (28 atoms, 36 k-points, spin-polarised): 51 min on 16 vCPUs (AMD EPYC)."]}}